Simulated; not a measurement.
{"formula": "HfCuAl", "space_group": "Imma", "property": "phonon-limited electrical resistivity", "method": {"name": "An attempt at harmonic phonons and their coupling to each spin's electrons by linear response in PBEsol, without spin–orbit coupling", "program": "dft", "known_error": "It leaves out magnons and disorder of the spins, and in our tests it gave 0.24 to 0.79 times the measured resistivities of seven magnets that are ordered at 300 K, and Fe's current a polarisation of 21%, against 77% measured in a film (arXiv:2412.20531)."}, "notes": ["It's in PBEsol since we don't run r²SCAN's linear response on magnets.", "The remaining notes are on the crystal's structure and ground state.", "r²SCAN can give a metal moments that are too large, or that the real one lacks, and can choose the wrong order."], "structure": {"cell": {"a": 5.102, "b": 5.198, "c": 7.147}, "sites": [["Hf", "4e", 0, 0.25, 0.625], ["Cu", "4c", 0.25, 0.25, 0.25], ["Al", "4a", 0, 0, 0]], "relaxed_in": "r²SCAN", "starting_structure": "a guess, made by putting other elements into another crystal's structure, and relaxing or resizing it with learned potentials"}, "values": {"resistivity_300K_microohm_cm": null}, "ground_state": {"method": "r²SCAN", "program": "dft", "energy_above_hull_meV_per_atom": 38, "magnetic_order": "ferromagnetic"}, "notes_on_the_results": {"notes": ["No value is given. PBEsol loses its moments, so the response would be of another state than the ground state's. Either state may be the real one.", "The remaining notes are on the crystal's structure and ground state.", "The crystal lies 38 meV per atom above another structure of this formula, one from Alexandria in space group P-62m."]}, "run_times": {"this_property": ["PBEsol single point, 3 runs (6 atoms): from 12 s (5×5×5 k-mesh, spin-polarised) to 55 s (10×10×10 k-mesh, spin-polarised) on 4 vCPUs (Intel Xeon), summing to 79 s.", "PBEsol relaxation (6 atoms, 432 k-points, 6 steps): 18 s on 4 vCPUs (Intel Xeon).", "Together these used 6.5 vCPU-minutes."]}}